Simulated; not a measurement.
{"formula": "V3Cr2Rh", "space_group": "P4/mmm", "property": "optical response and colour of a metal", "method": {"name": "r²SCAN", "program": "dft", "known_error": "In our tests on 21 metals, its reflectance near 633 nm missed the measured one by 4 percentage points in the median, but by 19 to 28 in copper, TiN and AuAl₂, and in an earlier test by 38 in VN."}, "notes": ["The spectrum is that of independent particles, without local fields or spin–orbit coupling. The free electrons' damping isn't calculated, but taken as 0.1 eV. The transitions between bands are smeared by 0.1 eV, and their lifetimes, which would smooth peaks and dips, are left out.", "A reflectance is a flat surface's at normal incidence, and the colour is that of its mirror reflection in daylight. They and ε are means over polarisations. The film is free-standing and has that mean ε, and the sunlight is AM1.5G. The sphere is far smaller than the wavelength, and a value for a range is a mean over photon energy.", "These are the figures of the magnetic order that is given, and can change much with that order. The plasma energy and colour can be far off if the moments are false.", "The lowest plasmon is taken as the first energy at which ε₁ rises through zero with an ε₂ under 2, or under 5 if that zero is sharp. The strongest peak of energy loss can lie far higher. Over 8 eV ε₁ often grazes zero, so the plasmon can be many eV wide, and another zero could have counted. Its energy hasn't been tested against measurement.", "The remaining notes are on the crystal's structure and ground state.", "r²SCAN puts the magnetic metals Cr, Fe and Co too low in energy beside many of their compounds, so one that has been made can seem unstable, most of all where that element is among its competing phases.", "r²SCAN can give a metal moments that are too large, or that the real one lacks, and can choose the wrong order."], "values": {"unscreened_plasma_energy_of_free_electrons_eV": 3.63, "least_unscreened_plasma_energy_over_polarisations_eV": 3.46, "polarisation_of_plasmon_and_onset": "none, as they are those of the mean ε", "lowest_plasmon_eV": 10.34, "interband_onset_eV": null, "reflectance_percent": {"450 nm": 59, "550 nm": 58, "633 nm": 58, "650 nm": 57}, "permittivity_at_633_nm": {"ε1": 9.3, "ε2": 32}, "interband_ε2": {"0.5 eV": 77, "0.75 eV": 48, "1 eV": 40, "1.25 eV": 34, "1.5 eV": 30, "2 eV": 32, "3 eV": 28, "5 eV": 10}, "colour_CIELAB": {"L*": 81, "a*": 0, "b*": -1, "C*": 1}, "sunlight_absorbed_by_an_opaque_piece_percent": 40, "daylight_through_a_10_nm_film_percent": 13, "width_of_hyperbolic_range_eV": 0.0, "absorption_of_a_small_sphere_in_water_um2_per_um3": {"400 to 700 nm": 8.0, "700 to 1350 nm": 3.8}, "mean_interband_ε2_from_800_to_2500_nm": 42}, "structure": {"cell": {"a": 2.95, "c": 8.962}, "sites": [["V", "1a", 0, 0, 0], ["V", "2g", 0, 0, 0.3225], ["Cr", "2h", 0.5, 0.5, 0.1652], ["Rh", "1d", 0.5, 0.5, 0.5]], "relaxed_in": "r²SCAN", "starting_structure": "a calculated one from the Alexandria database"}, "ground_state": {"method": "r²SCAN", "program": "dft", "energy_above_hull_meV_per_atom": 71, "magnetic_order": "ferrimagnetic"}, "notes_on_the_results": {"notes": ["The free electrons' plasma energy is 3.63 eV (3.7 across c and 3.5 along c). The mean ε₁ first rises through zero at 0.92 eV, but with an ε₂ of 44 that is too damped to count as a plasmon. The lowest zero that is sharp, or has little loss, is the plasmon at 10.34 eV.", "The mean ε₂ of the transitions between bands is already over 1 at 0.3 eV, the lowest energy that is looked at, so no onset is given. A clear window, in which it stays under 1 just above the plasmon, is looked for only where the plasmon lies under 5 eV.", "The absorption of a small sphere of it in water has no strong, clear peak between 0.5 and 5 eV, but rises to 39 μm² per μm³ by 5 eV. The sphere's plasmon needs ε₁ near −3.5 and a small ε₂.", "From 2.81 eV to 3.24 eV, ε₁ is negative for one polarisation and positive for another, and that is the widest of several such stretches. But to count as hyperbolic it has to be larger in size than ε₂ in both, and no such range is 0.05 eV wide. Within that stretch it comes nearest at 3.03 eV, where ε is −2.4 + 28i across c and 2.4 + 28i along c."]}, "run_times": {"this_property": ["r²SCAN single point with independent-particle optics (6 atoms, 1,152 k-points, 99 bands, k·p interpolation between the k-points, spin-polarised): 1.8 min on 4 vCPUs (AMD EPYC)."]}}